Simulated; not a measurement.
{"formula": "MgAlCrS4", "space_group": "Imma", "property": "band gap and magnetic moments under pressure", "method": {"name": "r²SCAN, from cells of slightly less and more volume with the shape and atoms relaxed, at 0 K", "program": "dft", "known_error": "In our tests of r²SCAN on nine mostly stiff crystals without moments, the gap's dE/d ln V was on average 1.0 eV from the measured one and its dE/dP 7 meV per GPa, though a soft crystal's error per GPa can be many times that, and those tests say nothing of a magnet's slopes."}, "notes": ["The remaining notes are on the crystal's structure and ground state.", "r²SCAN can choose the wrong magnetic order, or give one to a crystal that really has none."], "caution": "Some of these results are doubtful; see the notes after them.", "structure": {"cell": {"a": 7.168, "b": 7.218, "c": 10.189}, "sites": [["Mg", "4e", 0, 0.25, 0.6266], ["Al", "4c", 0.25, 0.25, 0.25], ["Cr", "4a", 0, 0, 0], ["S", "8h", 0, 0.0246, 0.2379], ["S", "8i", 0.2263, 0.25, 0.013]], "relaxed_in": "r²SCAN", "starting_structure": "a calculated one from the Materials Project"}, "values": {"gap_slope_with_pressure_meV_per_GPa": 14.9, "gap_slope_with_log_volume_eV": -1.31, "least_direct_gap_slope_with_log_volume_eV": -0.81, "log_moment_slope_with_log_volume": 0.33, "hydrostatic_bulk_modulus_GPa": 87.6}, "ground_state": {"method": "r²SCAN", "program": "dft", "energy_above_hull_meV_per_atom": 5, "band_gap_eV": 2.11, "magnetic_order": "antiferromagnetic"}, "notes_on_the_results": {"notes": ["With 2% less and more volume (steps of 0.02 in ln V), and the shape and atoms relaxed, in the same magnetic order, the pressure changes by +1.83 and −1.68 GPa, which is a bulk modulus of 87.6 GPa. Each 1% of volume changes a by 0.34%, b by 0.33% and c by 0.33%.", "The r²SCAN gap changes by +25 meV when squeezed and by −27 meV when stretched, so dE/d ln V is −1.31 eV and dE/dP is 14.9 meV per GPa.", "The least direct gap changes by +15 meV when squeezed and by −17 meV when stretched, so its dE/d ln V is −0.81 eV and its dE/dP is 9.3 meV per GPa.", "The integral of the spin density's size, which is 0.50 μB per atom, changes by −0.65% when squeezed and by +0.68% when stretched, so d ln m/d ln V is 0.33.", "A slope of under 1 eV in the volume is within the method's error, so even its sign is unsure.", "The remaining notes are on the crystal's structure and ground state.", "Without a U, the gap in r²SCAN of a compound with moments on an open d shell can be several times too narrow."]}, "run_times": {"this_property": ["r²SCAN relaxation in a fixed cell, 8 runs (28 atoms, 90 k-points, spin-polarised): from 13 s to 34 s (both of those: 2 steps) on 16 vCPUs, summing to 3.1 min.", "r²SCAN single point with band energies, 3 runs (28 atoms, 90 k-points, bands at 35 k-points, spin-polarised): 15 to 21 s each on 16 vCPUs (AMD EPYC), summing to 54 s.", "Together these used 63 vCPU-minutes."]}}